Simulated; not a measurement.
{"formula": "C9H15CoNO7P2", "space_group": "Cc", "property": "refractive index and optical absorption", "method": {"name": "r²SCAN+rVV10 by independent particles, moved to HSE06's gap, without excitons, local fields, phonons or spin–orbit coupling", "program": "dft", "known_error": "We have no test on magnets, and in our tests on 54 other crystals with direct gaps over 1.2 eV, it missed the refractive index measured below the gap by 3% on average."}, "notes": ["The onsets share the error of HSE06's gap. In our tests on 44 magnetic insulators of 3d metals, HSE06 missed the measured gap, mostly an edge of absorption, by 0.7 eV on average, and was usually too wide.", "Coordinates of k are in the reciprocal axes of the conventional cell.", "The remaining notes are on the crystal's structure and ground state.", "Without a U, the gap in r²SCAN+rVV10 of a compound with moments on an open d shell can be several times too narrow.", "r²SCAN+rVV10 can choose the wrong magnetic order, or give one to a crystal that really has none."], "caution": "Some of these results are doubtful; see the notes after them.", "structure": {"cell": {"a": 8.457, "b": 26.072, "c": 6.16, "beta": 113.33}, "sites": [["N", "4a", 0.004, 0.1169, -0.0002], ["H", "4a", 0.0231, 0.2296, 0.7016], ["H", "4a", 0.0563, 0.1538, 0.3329], ["H", "4a", 0.0689, 0.3208, 0.8178], ["H", "4a", 0.0629, 0.4521, 0.2747], ["H", "4a", 0.0661, 0.4441, 0.0253], ["H", "4a", 0.1031, 0.405, 0.7124], ["H", "4a", 0.1336, 0.1358, 0.7836], ["H", "4a", 0.1581, 0.0942, 0.347], ["H", "4a", 0.2469, 0.1539, 0.0842], ["H", "4a", 0.2525, 0.3563, 0.3827], ["H", "4a", 0.2563, 0.0269, 0.6839], ["H", "4a", 0.293, 0.2949, 0.7001], ["H", "4a", 0.3428, 0.204, 0.8211], ["H", "4a", 0.3518, 0.3481, 0.1832], ["H", "4a", 0.475, 0.1451, 0.622], ["Co", "4a", 0.4023, 0.4606, 0.3501], ["C", "4a", 0.0101, 0.2954, 0.9036], ["C", "4a", 0.0386, 0.1154, 0.2539], ["C", "4a", 0.1657, 0.1243, 0.966], ["C", "4a", 0.357, 0.2697, 0.6201], ["C", "4a", 0.3708, 0.3442, 0.3682], ["C", "4a", 0.3827, 0.2183, 0.6852], ["C", "4a", 0.4082, 0.2893, 0.4468], ["C", "4a", 0.4577, 0.1855, 0.5754], ["C", "4a", 0.4856, 0.2561, 0.3402], ["P", "4a", 0.2852, 0.0636, 0.0151], ["P", "4a", 0.3762, 0.4214, 0.8063], ["O", "4a", 0.1378, 0.4436, 0.1951], ["O", "4a", 0.1643, 0.0217, 0.0285], ["O", "4a", 0.2106, 0.387, 0.711], ["O", "4a", 0.3305, 0.0544, 0.7921], ["O", "4a", 0.3488, 0.4699, 0.6553], ["O", "4a", 0.4366, 0.4317, 0.066], ["O", "4a", 0.4521, 0.0686, 0.229]], "relaxed_in": "r²SCAN+rVV10", "starting_structure": "a measured one from the Crystallography Open Database"}, "values": {"refractive_index_at_long_wavelengths": 1.61, "electronic_permittivity": 2.59, "refractive_index_at_589_nm": 1.62, "refractive_index_at_589_nm_by_polarisation": {"at 44° from a": 1.55, "along b": 1.66, "at 21° from c": 1.66}, "birefringence_at_long_wavelengths": 0.105, "birefringence_at_589_nm": 0.111, "abbe_number": 66, "onset_of_direct_absorption_at_1_per_μm_eV": 5.77, "onset_above_band_gap_eV": 0.74, "onset_of_direct_absorption_at_10_per_μm_eV": 7.9, "direct_absorption_at_589_nm_per_μm": 0, "efficiency_of_an_ideal_solar_cell_0.5_μm_thick_by_direct_absorption_percent": 0.0}, "ground_state": {"method": "r²SCAN+rVV10", "program": "dft", "energy_above_hull_meV_per_atom": 136, "magnetic_order": "antiferromagnetic"}, "notes_on_the_results": {"notes": ["Every transition is moved up by 3.12 eV, which makes the least direct gap 5.07 eV, as in HSE06. The band gap in HSE06 is 5.02 eV, and without phonons nothing is absorbed between the two.", "The transition across r²SCAN+rVV10's least direct gap, at the zone-boundary point k = (0, 0, 0.5), is forbidden or nearly so: its Kane energy 2|p|²/m is under 0.01 eV. No transition at that point up to 3.0 eV higher has a mean Kane energy of 1 eV.", "Direct absorption that is under 1 per μm, but can still matter in a thick piece, begins at the least direct gap of 5.07 eV.", "Some polarisation reaches 1 per μm at 5.07 eV, but from 5.21 to 5.76 eV none does, and only at 7.66 eV do they all. The first polarisation lies at 11° from c and the last nearly perpendicular to the bc plane, 89° apart. In between, the strongest absorption falls back to 0.00 per μm, at 5.35 eV.", "Up to 12 eV, the mean ε₂, smoothed by 0.1 eV, has peaks of 0.12 at 5.8 eV and 5.8 at 8.4 eV.", "The shift exceeds the gap that it corrects, so the strength of the absorption near the edge is uncertain. Where that absorption is strong, the index is uncertain too, even at long wavelengths. In a magnet one shift for all transitions is crude, and those within an ion's own shell, which colour many such crystals, are missing. Local fields would lower the index and the absorption most for light polarised perpendicular to its chains.", "A weaker band lies below the main absorption, and the onset at 1 per μm may be either's."]}, "run_times": {"this_property": ["HSE06 single point with band energies (70 atoms, 12 k-points, bands at 4 k-points, spin-polarised): 2.9 min on 32 vCPUs (AMD EPYC).", "r²SCAN+rVV10 single point with independent-particle optics (70 atoms, 72 k-points, 294 bands, k·p interpolation between the k-points, spin-polarised): 8.7 min on 16 vCPUs (AMD EPYC).", "r²SCAN+rVV10 single point with independent-particle optics (70 atoms, 72 k-points, 1 k-point for the optics, 99 empty bands, spin-polarised): 9.9 min on 16 vCPUs (AMD EPYC).", "Together these used 6.5 vCPU-hours."]}}